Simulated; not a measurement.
{"formula": "NiSn2F6", "space_group": "P-3", "property": "lattice thermal conductivity", "of": {"temperature_K": 300}, "method": {"name": "the phonons' Boltzmann equation with three-phonon, four-phonon and isotope scattering but none by spins, and wave-like tunnelling between branches, on forces from r²SCAN+U+rVV10", "program": "The DFT code, phono3py 4.13 and FourPhonon 1.3, with our own scripts for the force constants", "known_error": "In our tests near 300 K, some in PBEsol, crystals that were too anharmonic for this method or had imaginary modes came out at 0.3 to 4 times the measured value."}, "notes": ["The crystal is taken as perfectly ordered, and any mixing of its elements on one kind of site, as in a solid solution, would usually lower the conductivity, and greatly if their masses differ widely.", "Wavevectors q are in the reciprocal axes of the conventional cell.", "The values leave out spin–orbit coupling.", "The remaining notes are on the crystal's structure and ground state.", "In our tests on five chlorides and bromides, the gap in r²SCAN with a U was up to 1.5 eV too narrow. We have tested no fluoride, whose gap may be several eV too narrow.", "r²SCAN+U+rVV10 can choose the wrong magnetic order, or give one to a crystal that really has none."], "caution": "Some of these results are doubtful; see the notes after them.", "values": {"conductivity_W_per_m_K": null}, "structure": {"cell": {"a": 5.816, "c": 4.27}, "sites": [["Ni", "1a", 0, 0, 0], ["Sn", "2d", "1/3", "2/3", 0.1655], ["F", "6g", 0.1157, 0.3534, 0.7892]], "relaxed_in": "r²SCAN+U+rVV10 (U = 2.4 eV on Ni)", "starting_structure": "a calculated one from the Alexandria database"}, "ground_state": {"method": "r²SCAN+U+rVV10", "program": "dft", "energy_above_hull_meV_per_atom": 95, "magnetic_order": "antiferromagnetic", "kind_of_order_is_decided_in_this_method": false}, "notes_on_the_results": {"notes": ["The conductivity isn't settled, since at 300 K the calculated widths of its phonons are on average 12.7% of their frequencies, and we trust this perturbation theory only up to 8%. The fitted force constants give no imaginary phonon.", "Much of the heat would pass by tunnelling between modes, which this method overestimates in a crystal of weakly bound layers, chains or molecules. The solution itself came to 1.12 W/(m K), as a mean over directions. That and the figures below may be far off, and count as no values. In our tests, crystals that were too anharmonic mostly came out at 0.4 to 0.9 times their measured conductivities, but CuI at 4 times. The force constants were fitted to the forces in 78 randomly displaced supercells, with Born charges found by perturbation theory with PBEsol+U, on the crystal as relaxed in that, with a U of 6.2 eV on Ni.", "By direction, the solution came to 1.28 W/(m K) in the plane of a and b, and 0.80 along c. The lowest isn't settled, since much of it is tunnelling between modes, which this method overestimates across weakly bound layers or chains.", "The forces are those of the antiferromagnetic state that was calculated, at 0 K. Its spins then have less symmetry than the crystal, so the fit averages the force constants over their domains, and misses the harmonic forces by 1.3%. Heat that the spins carry is left out, and so is their scattering of phonons. That scattering would lower the lattice's part, above all where the spins are disordered. In our test at 300 K, MnF₂, MnO and MnTe, and NiO and Fe₂O₃ with a U, came out at 0.7 to 1.4 times their measured conductivities, but Cr₂O₃ at 3.4 times.", "The heat capacity is 2.68 MJ/(m³ K). In displacements as large as classical thermal motion's, the cubic forces are 22% of the harmonic ones. The strongest bonds set that figure, which says little of a loosely held atom. Over all the modes, most of which carry little heat, the phonons' widths are on average 12.7% of their frequencies. Four-phonon collisions make 25% of the scattering of those that carry the heat.", "Half of the heat is carried by phonons below 31 cm⁻¹, and nine tenths below 286, in a spectrum that reaches 432. Half is carried by free paths of over 7.3 nm, in modes that hold 0.66% of the heat capacity. Half is carried by phonons that are faster than 1.7 km/s, and half by those that live longer than 3.7 ps. These medians follow whichever modes still carry the heat, so more scattering can raise them.", "By frequency, in steps of 50 cm⁻¹ from zero, the shares of the heat are 65, 12, 6, 2, 3, 3 and 4%, with 4% above 350. By branch, counted from the lowest at each wavevector, the first 6 carry 32, 21, 17, 4, 1 and 1%, and the other 21 together 24%.", "These are the 8 modes with the largest shares of the heat on this mesh of 1,053 wavevectors, each with its number of equivalent wavevectors, its frequency, speed and lifetime, and their joint share: branch 1 at q = (1/9, 0, 0), ×6, 12 cm⁻¹, 1.7 km/s, 47 ps, 7.7%; branch 3 at q = (0, 0, 1/13), ×2, 16 cm⁻¹, 2.6 km/s, 35 ps, 3.8%; branch 1 at q = (0, 1/9, 1/13), ×6, 17 cm⁻¹, 1.8 km/s, 24 ps, 3.8%; branch 1 at q = (1/9, 0, 1/13), ×6, 18 cm⁻¹, 1.9 km/s, 19 ps, 3.2%; branch 2 at q = (1/9, 0, 0), ×6, 16 cm⁻¹, 2.1 km/s, 11 ps, 3.0%; branch 3 at q = (1/9, 0, 0), ×6, 28 cm⁻¹, 3.5 km/s, 3.0 ps, 2.2%; branch 2 at q = (0, 0, 1/13), ×2, 9 cm⁻¹, 1.5 km/s, 52 ps, 2.0%; branch 1 at q = (0, 0, 1/13), ×2, 9 cm⁻¹, 1.5 km/s, 52 ps, 2.0%. The modes nearest Γ also stand for the longer waves that the mesh misses, so their shares, and those of the lowest frequencies, depend on the mesh. The four-phonon rates are sampled at random, so the lifetime and share of a mode that is scattered mostly that way can be far off.", "It would be 22% higher without four-phonon scattering, the same with one isotope of each element, and the same by relaxation times. Tunnelling between modes gives 45% of it, or 0.51 W/(m K), which is left out of the shares of the heat above. Our own correction for the longest sound waves, which phono3py's mesh samples poorly, gives 8% of the conductivity. In grains of 100 nm, whose walls scatter every phonon, it is 1.03 W/(m K), or 92% as much. That includes 0.51 W/(m K) of tunnelling, which was calculated again with the walls' scattering added to the modes' widths. Of the heat in those grains, tunnelling aside, half is carried below 38 cm⁻¹ and nine tenths below 303, and the lowest three branches carry 65%. Tunnelling isn't calculated again for the mean values without four-phonon scattering and with one isotope of each element, but is held at 0.51 W/(m K).", "By the fitted force constants, the lowest optical mode at Γ is 73 cm⁻¹, moving the atoms mostly along c, with 83% of its kinetic energy on Sn and 17% on F; and the lowest mode of the waves that double the cell, at A, is 38 cm⁻¹, moving the atoms mostly perpendicular to c, with 75% of its kinetic energy on Sn, 14% on F and 11% on Ni. Under 40 cm⁻¹ the fit can be off by tens of cm⁻¹, and can hide a weak instability. A mode can be low because its atoms are heavy, so these shares needn't show which atom is held most loosely.", "At 300 K its phonons are strongly damped. Heat then also shifts their frequencies, which is left out, and can change the value by a third or more.", "A separate calculation of its harmonic spectrum, by frozen waves, found no imaginary mode at its own wavevectors.", "The remaining notes are on the crystal's structure and ground state.", "Another structure of this formula, one from Alexandria in space group C2/c, lies 8 meV per atom below the crystal.", "The magnetic order is undecided, since the lowest states are too close to rank with confidence.", "The gap depends on the order: in r²SCAN+U+rVV10 and on the same k-points, another state, with a net moment of 2.0 μB per formula unit, has a gap that is 0.14 eV narrower."]}, "run_times": {"this_property": ["Drawing of randomly displaced supercells: 3 s on 4 vCPUs (AMD EPYC).", "r²SCAN+U+rVV10 single point, 82 runs (spin-polarised): from 14 s (72 atoms, 4 k-points) to 2.1 min (90 atoms, 6 k-points) on 16 vCPUs, summing to 61 min.", "PBEsol+U single point (18 atoms, 48 k-points, spin-polarised): 46 s on 4 vCPUs (Intel Xeon).", "PBEsol+U relaxation, 2 runs (18 atoms, spin-polarised): 25 s (175 k-points, 2 steps) and 28 s (48 k-points, 9 steps) on 16 vCPUs (Intel Xeon).", "PBEsol+U single point with band energies, 3 runs (18 atoms, 175 k-points, spin-polarised): from 28 s (bands at 55 k-points) to 44 s (bands at 156 k-points) on 16 vCPUs (Intel Xeon), summing to 1.7 min.", "PBEsol+U DFPT permittivity and Born charges with their ground state (18 atoms, 48 k-points, further k-points of its own for the field's response, spin-polarised): 97 s on 16 vCPUs (Intel Xeon).", "phono3py and FourPhonon, phonon Boltzmann transport with three-phonon scattering and randomly sampled four-phonon processes, after a fit of force constants to given forces (9 atoms, 1,053 three-phonon q-points): 3.5 min on 16 vCPUs (AMD EPYC).", "Together these used 18 vCPU-hours."]}}